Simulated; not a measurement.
{"step": "CH2NH2* → CHNH2* + H*", "face": "Mo(321)", "about": "Part of a network of reactions for the thermal atomic layer deposition of Mo on itself. The slab was cut from the crystal at rev-vdW-DF2's lattice (a = 3.149 Å), and is 8.2 Å thick, with its lowest 45% of atoms held. It has narrow (110) terraces, between close-packed steps. In rev-vdW-DF2's tests of this slab with Cl, CO and an adatom, a finer k-mesh than the energies' moved an energy of adsorption by up to 0.02 eV (0.9%), a wider cell (where the site was the same) by 0.010 eV (0.5%), and more held layers by 0.007 eV (0.4%), where the percentages are of those energies' mean size.", "method": "Plane-wave PAW DFT in our DFT code. rev-vdW-DF2 made the structures and vibrations, from starts that learned potentials proposed, and r²SCAN+rVV10, optB88-vdW and RPBE are single points on those structures. optB88-vdW is close kin to rev-vdW-DF2, so their agreement shows little, and RPBE has no dispersion, so it binds large fragments too weakly. A star marks what is adsorbed. Each fragment is alone in its cell on a clean face, where a film that grows is crowded and rough. Energies are electronic, with no zero-point energy unless they say so. The slab is Mo66, with its lowest 30 atoms held, in a cell of 1.11 nm² by 25 Å, with a dipole correction. Its k-mesh is 2×2 shifted for structures and 3×3 for energies, which are extrapolated from a Gaussian smearing of 0.2 eV. Each energy had a search for lower electronic states. rev-vdW-DF2's also tested for a magnet, and the other methods have spin only where it found one. Wavenumbers are with the slab held still, so by the reduced mass the stretch of a bond to one of its atoms is too low, by up to about half where that atom is much the lighter. Reactants and products are each at their lowest found, and apart, from runs that aren't among those timed here. Atoms count as bonded within 1.22 times the sum of their covalent radii plus 0.1 Å, and hollows of different stacking aren't told apart.", "search": "The learned potential PET-MAD began 18 scans and 40 guesses with the bonds half made, and refined the lowest, which it also tried at 24 other places. Another learned potential climbed from 32 copies of the lowest tops. DFT tried 2 of the lowest paths, and a lower one may exist. Moves between sites and conformers are taken to be faster than the step. One calculator jumped between all these structures, which is the likely cause of any warning on its trajectory's energy.", "known_errors": ["Against 15 barriers of small molecules on Ru, Rh, Ir and NiAl, derived from measurements (three are those of functionals that match molecular beams, one of them RPBE), the mean absolute error was 0.41 eV (46% of the mean size) in rev-vdW-DF2, 0.50 (55%) in r²SCAN+rVV10, 0.35 (39%) in optB88-vdW and 0.16 (18%) in RPBE. On average rev-vdW-DF2 put the 7 from the gas 0.56 eV (77%) too low, the 5 splittings on the surface 0.29 eV (31%) too low and the 3 recombinations 0.28 eV (22%) too high. In rev-vdW-DF2, 29 differences between them of over 0.2 eV (0.87 on average) were 58% off, and 86% had the right sign. So rev-vdW-DF2 missed our pass mark (0.2 eV and 25%, with differences under 50% off and 85% right in sign). RPBE met it. Trends between faces are barely tested. No measured case had a halogen, a precursor or a large ligand, or was on Mo or a silicide.", "A random 162 steps were searched again on PET-MAD alone, about three times as hard and from another seed. In rev-vdW-DF2 its top was over 0.1 eV lower (about 14% of a typical barrier) in 24, and that much higher in 11. Only 10 of the lower ones were converged saddles that lead to the products, and those were at most 0.5 eV lower.", "As a test of the program alone, VASP made r²SCAN+rVV10 single points on the same structures for 1099 steps of smaller fragments without spin. Its barriers differed from our DFT code's by a mean 0.004 eV (0.6% of their mean size), and by at most 0.03."], "outcome": "The top is a saddle that was converged on DFT's forces, with a negative curvature along its mode. DFT relaxations from its two sides gave the structures before and after it. Those could stop at 0.05 eV/Å, so either may be a shelf and no true minimum.", "top_above_the_reactants_eV": {"rev-vdW-DF2": 0.75, "r²SCAN+rVV10": 0.8, "optB88-vdW": 0.89, "RPBE": 1.04, "range": "0.29 eV, 33% of their mean size (0.14 eV without RPBE)"}, "reaction_energy_eV": {"rev-vdW-DF2": -0.14, "r²SCAN+rVV10": -0.16, "optB88-vdW": -0.13, "RPBE": -0.09, "range": "0.07 eV, 54% of their mean size (0.03 eV without RPBE)", "signs": "agree"}, "rates": {"about": "By transition-state theory, at kT/h over the highest in free energy of the top and the two sides, with no tunnelling, diffusion or count of equivalent paths. Where two fragments meet, a constant is per site, and is to be multiplied by both coverages. The adsorbate's atoms vibrate harmonically on a rigid slab, with imaginary modes and those under 50 cm⁻¹ raised to that, which understates the entropy of what is loosely bound.", "°C": [200, 300, 400], "forward": {"rev-vdW-DF2_zero_point_change_to_the_top_eV": -0.18, "rev-vdW-DF2_prefactor_over_the_top_at_300_°C_per_s": "1.6e+12", "log10_rate_constant_per_s": {"rev-vdW-DF2": [6.1, 7.2, 8.0], "r²SCAN+rVV10": [5.6, 6.8, 7.6], "optB88-vdW": [4.6, 6.0, 7.0], "RPBE": [3.0, 4.7, 5.8], "range": [3.1, 2.5, 2.2], "range_without_RPBE": [1.5, 1.2, 1.0]}}, "backward": {"rev-vdW-DF2_zero_point_change_to_the_top_eV": -0.05, "rev-vdW-DF2_prefactor_over_the_top_at_300_°C_per_s": "3.7e+12", "log10_rate_constant_per_s": {"rev-vdW-DF2": [3.6, 5.1, 6.3], "r²SCAN+rVV10": [2.9, 4.6, 5.8], "optB88-vdW": [2.2, 4.0, 5.3], "RPBE": [1.0, 3.1, 4.5], "range": [2.6, 2.0, 1.8], "range_without_RPBE": [1.4, 1.1, 1.0]}}}, "in_rev-vdW-DF2": {"apart": {"CH2NH2*": "C to 2 Mo; N to 1 Mo", "CHNH2*": "C to 2 Mo; N to 1 Mo", "H*": "H to 2 Mo"}, "along_the_path": {"before": {"eV_against_the_top_on_the_structures_mesh": -0.71, "parting_C1–H2_Å": 1.1, "bonded": "C to 2 Mo; N to 1 Mo"}, "top": {"eV_against_the_top_on_the_structures_mesh": 0.0, "parting_C1–H2_Å": 1.48, "bonded": "C to 3 Mo; H to 1 Mo; N to 1 Mo"}, "after": {"eV_against_the_top_on_the_structures_mesh": -0.34, "parting_C1–H2_Å": 2.22, "bonded": "C to 3 Mo; H to 3 Mo; N to 1 Mo"}}, "at_the_top": {"bonds_to_the_slab_Å": {"C1–Mo(s)": [2.19, 2.3, 2.34], "H2–Mo(s)": [1.89], "N4–Mo(s)": [2.21]}, "own_bonds_Å": {"C1–H3": 1.12, "C1–N4": 1.47, "N4–H5": 1.02, "N4–H6": 1.03}, "bader_charge_e": -0.73, "bader_charges_e": {"C1": -0.29, "H2": -0.17, "H3": 0.03, "N4": -1.05, "H5": 0.38, "H6": 0.38}, "work_function_eV": {"clean": 4.45, "with_it": 3.92}, "d_band_centre_of_the_bonded_atoms_when_clean_eV": -0.18, "largest_move_of_a_slab_atom_Å": 0.14, "wavenumbers_cm-1": "945i 155 221 349 373 416 566 620 815 898 985 1045 1176 1418 1526 2759 3230 3406", "structure_Å": "C1 0.00 0.00 0.88; H2 0.88 1.05 0.32; H3 0.81 -0.50 1.47; N4 -0.97 0.72 1.73; H5 -1.00 0.40 2.70; H6 -0.89 1.74 1.66; Mo(s) 0.14 0.55 -1.34; Mo(s) -2.02 -0.32 0.09; Mo(s) 0.10 -2.17 0.01"}}, "run_times": ["a search for a fragment's poses with the learned potential PET-MAD (72 atoms): 118 s on 16 vCPUs (AMD EPYC).", "a search for a step's saddles with the learned potential PET-MAD (72 atoms): 883 s on 16 vCPUs (Intel Xeon).", "rev-vdW-DF2 search for a saddle and its ends in our DFT code, with the learned potential PET-MAD choosing the steps (72 atoms): 1,067 s on 16 vCPUs (AMD EPYC).", "rev-vdW-DF2 relaxation of a slab in our DFT code (66 atoms): 29 s on 16 vCPUs (AMD EPYC).", "rev-vdW-DF2 single point on a slab in our DFT code, with a search for lower electronic states, 3 runs (66 to 72 atoms): 16 to 741 s each on 16 vCPUs (AMD EPYC, Intel Xeon).", "r²SCAN+rVV10 single point on a slab in our DFT code, with a search for lower electronic states, 2 runs (66 to 72 atoms): 117 to 176 s each on 16 vCPUs (AMD EPYC).", "optB88-vdW single point on a slab in our DFT code, with a search for lower electronic states, 2 runs (66 to 72 atoms): 36 to 57 s each on 16 vCPUs (AMD EPYC).", "RPBE single point on a slab in our DFT code, with a search for lower electronic states, 2 runs (66 to 72 atoms): 34 to 160 s each on 16 vCPUs (AMD EPYC, Intel Xeon).", "searches for saddles and their ends with a learned potential, and not DFT (72 atoms): 25 s on one shared H100.", "rev-vdW-DF2 force constants of an adsorbate by finite differences in our DFT code (72 atoms): 709 s on 16 vCPUs (Intel Xeon)."]}